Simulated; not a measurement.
{"material": "Fd-3m LaPt₂(100) on Cmc2₁ MoP₂(021)", "family": "joints between two conductors", "design": {"substrate": "MoP2", "film": "LaPt2", "fit": 1}, "method": "One abrupt interface between two stoichiometric slabs in vacuum, at 0 K, with the film strained to the substrate. Indices are on the axes of each space group's standard setting. Each crystal was relaxed beforehand in r²SCAN+rVV10 in VASP. The learned potential PET-MAD ranked its faces and endings, and with D3 chose the arrangement, and but for magnetic metals and some other magnets set the film's thinning and inner displacements and each slab's far face, which DFT holds as they are. r²SCAN+rVV10 in our DFT code (PAW, 480 eV, dipole correction) relaxed up to 6 Å on each side of the interface, and the same atoms of each slab alone, for up to three pairs of endings. The values are those of the pair with the highest work of separation less the cost of its two cuts, which is the potential's less what the bare slabs gain in DFT.", "check_against_measurements": {"summary": "The works were compared with published values for 30 pairs. The 6 pairs of solid elements, whose values rest on estimated surface energies, were 0.27 J/m² off (root mean square), but the 24 of a metal on a carbide, nitride or boride, mostly measured as liquid drops and then raised by 28% (the median by which the solid metals' calculated surface energies exceed their liquids' measured surface tensions), were 1.3 J/m² too high on average, and their differences hardly beat predicting none (1.15 against 1.26 J/m²). The work functions of 41 faces, nearly all of elements, were 0.31 eV off, and 0.11 eV too low on average. Works between other compounds, and the distance, are unchecked. About a fifth of the library was added after this comparison: most of its magnets, ordered alloys and semimetals, every crystal of over 24 atoms, and those with Pr, Nd or a noble gas.", "properties": {"work of separation": {"bar": "missed, with an error in a change of 1.18 J/m², against a bar of 0.45 and 1.44 for predicting no change", "least_change_taken_as_resolved": "1.45 J/m²"}, "contact potential": {"bar": "missed, with an error in a change of 0.41 eV, against a bar of 0.30 and 0.82 for predicting no change", "least_change_taken_as_resolved": "0.45 eV"}}}, "warnings": ["Nothing tests how far the two crystals would react in time, or whether this interface could be grown. Other faces, endings or oxygen contents can give very different values."], "caution": "Some of these results are doubtful; see the notes after them.", "substrate": {"formula": "MoP2", "space_group": "Cmc2_1", "lattice_lengths_A": [3.156, 11.183, 4.99], "face": "(021)", "cells_in_the_ending": 1, "outer_planes_before_relaxing": "P, Mo at 0.8 Å, Mo at 1.2 Å, P at 1.6 Å", "on_the_relaxed_bare_face": "each element's outermost atom lies at a depth of 0.0 Å for P and 0.8 Å for Mo", "bare_work_function_eV": 4.79}, "film": {"formula": "LaPt2", "space_group": "Fd-3m", "lattice_lengths_A": [7.801, 7.801, 7.801], "face": "(100)", "cells_in_the_ending": 1, "outer_planes_before_relaxing": "Pt₂, La at 1.0 Å, Pt₂ at 2.0 Å, La at 2.9 Å", "on_the_relaxed_bare_face": "each element's outermost atom lies at a depth of 0.0 Å for Pt and 0.3 Å for La", "note": "The lattice lengths are the unstrained crystal's, and the bare levels the strained film's.", "bare_work_function_eV": 4.0}, "fit": "4 cells of LaPt₂(100) on 5 of MoP₂(021), with [01-1] along [51-2], in 118.2 Å² and 192 atoms; the film is strained by +1.1% and −3.9% in the plane and +2.1% along its normal", "values": {"work_of_separation_J_per_m2": 2.47, "shortest_distance_across_A": 2.21, "contact_potential_eV": -0.79}, "standard_errors": {}, "definitions": {"work_of_separation_J_per_m2": "The energy to part the interface into two relaxed slabs, with the film still strained.", "shortest_distance_across_A": "The shortest distance between an atom of the substrate and one of the film.", "contact_potential_eV": "The film's work function less the substrate's, on the bare faces that join."}, "search": ["the learned potential PET-MAD, with D3's dispersion, relaxed 32 placings of 3 pairs of endings, and has a work of separation of 2.53 J/m² for this one", "MoP₂ ends, before relaxing and in one cell of its face, in P, Mo at 0.8 Å, Mo at 1.2 Å, P at 1.6 Å", "LaPt₂ ends, before relaxing and in one cell of its face, in Pt₂, La at 1.0 Å, Pt₂ at 2.0 Å, La at 2.9 Å"], "other_endings": ["in the same DFT with LaPt₂ ending in La, Pt₂ at 1.0 Å, La at 2.0 Å, Pt₂ at 2.9 Å, which ranks 0.19 J/m² behind: contact potential −2.30 eV and work of separation 2.25 J/m², with a bare work function of 2.49 eV for LaPt₂ and Pt–P nearest across (its joined cell's furthest atom, of La, moved 1.97 Å; less sure, for a rearranged joined cell and a rearranged bare slab)", "in the same DFT with LaPt₂ ending in Pt, La at 1.0 Å, Pt₂ at 2.0 Å, La at 2.9 Å (the cut goes through a plane of Pt₂, and leaves it partly filled, with Pt), which ranks 0.20 J/m² behind: contact potential −1.61 eV and work of separation 2.34 J/m², with a bare work function of 3.18 eV for LaPt₂ and Pt–P nearest across (its joined cell's furthest atom, of La, moved 2.97 Å; less sure, for a rearranged joined cell and a rearranged bare slab)"], "bonding": "shortest distance across 2.21 Å (Pt–P, the film's atom first); contacts within 1.17 times their covalent radii and 0.7 Å of both atoms' shortest: Pt–P 7.6 per nm² at 2.21–2.83 Å, Pt–Mo 5.9 per nm² at 2.67–3.02 Å, La–P 4.2 per nm² at 2.88–3.14 Å, La–Mo 4.2 per nm² at 3.29–3.61 Å", "structure": {"cell_A": [[-7.889, -7.494, 0.0], [7.889, -7.494, 0.0], [0.0, 0.0, 40.32]], "symbols": "P P P Mo Mo P P P P Mo Mo P P P P Mo Mo P P P P Mo Mo P P P P Mo Mo P P P P Mo Mo P P P P Mo Mo P P P P Mo Mo P P P P Mo Mo P P P P Mo Mo P P P P Mo Mo P P P P Mo Mo P P P P Mo Mo P P P P Mo Mo P P P P Mo Mo P P P P Mo Mo P P P P Mo Mo P P P P Mo Mo P P P P Mo Mo P P P P Mo Mo P La Pt Pt La Pt Pt La Pt Pt La Pt Pt La Pt Pt La Pt Pt La Pt Pt La Pt Pt La Pt Pt La Pt Pt La Pt Pt La Pt Pt La Pt Pt La Pt Pt La Pt Pt La Pt Pt La Pt Pt La Pt Pt La Pt Pt La Pt Pt La Pt Pt La Pt Pt La Pt Pt La Pt Pt", "substrate_atoms": 120, "positions_from_the_learned_potential_A": [[-3.15, -3.71, 7.06], [4.74, -9.05, 6.94], [-3.15, -6.76, 8.25], [-1.57, -4.91, 8.52], [-1.58, -1.69, 8.92], [-3.15, -3.44, 9.73], [4.73, -8.13, 10.51], [-1.58, -5.99, 10.75], [-3.16, -3.49, 11.87], [-1.58, -1.59, 12.2], [-3.16, -5.87, 12.67], [4.73, -7.62, 13.44], [-1.58, -4.8, 14.27], [-1.58, -2.66, 14.47], [4.74, -7.65, 15.6], [-3.16, -5.76, 15.91], [4.73, -10.03, 16.37], [-1.6, -4.28, 17.18], [6.31, -8.94, 17.95], [-3.17, -6.8, 18.15], [-1.58, -4.32, 19.39], [4.72, -9.85, 19.53], [-1.55, -6.74, 19.96], [6.37, -8.51, 20.85], [0.01, -3.71, 7.06], [0.0, -1.56, 6.94], [0.0, -6.76, 8.25], [1.58, -4.91, 8.52], [1.58, -1.69, 8.92], [0.0, -3.44, 9.73], [-0.0, -0.64, 10.51], [1.58, -5.99, 10.75], [0.0, -3.49, 11.87], [1.58, -1.59, 12.2], [0.0, -5.87, 12.67], [-0.0, -0.12, 13.44], [1.58, -4.8, 14.27], [1.58, -2.66, 14.47], [-0.0, -0.16, 15.59], [-0.0, -5.76, 15.92], [-0.0, -2.55, 16.38], [1.57, -4.29, 17.2], [-6.33, -8.95, 17.91], [-0.0, -6.78, 18.15], [1.55, -4.35, 19.44], [0.01, -2.41, 19.52], [1.51, -6.73, 20.01], [-6.23, -8.54, 20.74], [1.58, -11.21, 7.06], [1.58, -9.05, 6.94], [-6.31, -6.76, 8.25], [-4.73, -4.91, 8.52], [3.16, -9.18, 8.92], [1.58, -10.93, 9.73], [1.58, -8.13, 10.51], [-4.74, -5.99, 10.75], [1.58, -10.99, 11.87], [3.16, -9.09, 12.2], [1.58, -13.36, 12.67], [1.58, -7.62, 13.44], [-4.73, -4.8, 14.27], [3.16, -10.15, 14.47], [1.58, -7.66, 15.59], [1.57, -13.25, 15.93], [1.58, -10.05, 16.37], [3.17, -11.78, 17.18], [3.14, -8.94, 17.93], [-6.33, -6.78, 18.19], [3.11, -11.85, 19.37], [1.56, -9.9, 19.52], [-4.72, -6.77, 19.97], [3.02, -8.46, 20.8], [3.16, -3.71, 7.06], [-4.73, -9.05, 6.94], [3.16, -6.76, 8.25], [4.74, -4.91, 8.52], [-3.15, -9.18, 8.92], [3.16, -3.44, 9.73], [-4.73, -8.13, 10.51], [4.73, -5.99, 10.75], [3.16, -3.49, 11.87], [-3.16, -9.09, 12.2], [3.16, -5.87, 12.67], [-4.73, -7.62, 13.44], [4.73, -4.8, 14.27], [-3.16, -10.15, 14.47], [-4.74, -7.66, 15.59], [3.16, -5.76, 15.93], [-4.74, -10.05, 16.36], [-3.15, -11.78, 17.18], [-3.16, -8.95, 17.87], [3.16, -6.78, 18.22], [-3.15, -11.89, 19.39], [-4.73, -9.95, 19.44], [4.74, -6.76, 20.05], [-3.13, -8.54, 20.59], [-1.57, -11.21, 7.06], [-1.57, -9.05, 6.94], [6.31, -6.76, 8.25], [0.0, -12.41, 8.52], [0.0, -9.18, 8.92], [-1.57, -10.93, 9.73], [-1.58, -8.13, 10.51], [-0.0, -13.49, 10.75], [-1.58, -10.99, 11.87], [-0.0, -9.09, 12.2], [-1.58, -13.36, 12.67], [-1.58, -7.62, 13.44], [0.0, -12.3, 14.27], [-0.0, -10.15, 14.47], [-1.57, -7.66, 15.59], [-1.57, -13.25, 15.94], [-1.57, -10.06, 16.36], [0.01, -11.78, 17.24], [0.03, -8.94, 17.91], [6.31, -6.79, 18.23], [0.0, -11.84, 19.58], [-1.55, -9.91, 19.45], [0.02, -14.25, 20.1], [-0.06, -8.52, 20.87], [-0.93, -5.97, 33.38], [-3.44, -6.29, 32.31], [2.39, -12.16, 32.27], [-2.45, -3.59, 31.31], [-3.59, -8.3, 30.42], [-1.53, -6.49, 30.28], [-4.46, -5.46, 29.3], [4.41, -10.14, 28.35], [-1.52, -4.54, 28.34], [-2.46, -7.32, 27.27], [-3.52, -4.49, 26.44], [-5.48, -6.38, 26.4], [-0.71, -5.14, 25.0], [-3.49, -6.32, 24.55], [2.32, -12.05, 24.37], [-3.42, -4.51, 22.04], [-3.6, -8.13, 22.71], [-1.42, -6.49, 22.57], [-4.88, -9.71, 33.38], [0.5, -2.54, 32.31], [6.34, -8.41, 32.27], [-6.4, -7.33, 31.31], [0.35, -4.55, 30.42], [2.41, -2.74, 30.28], [-0.52, -1.71, 29.3], [0.47, -13.89, 28.35], [-5.47, -8.29, 28.34], [1.42, -3.67, 27.28], [0.48, -0.73, 26.39], [-1.46, -2.62, 26.45], [-4.41, -9.4, 25.26], [0.57, -2.62, 24.46], [6.43, -8.27, 24.51], [-6.5, -7.22, 23.31], [0.72, -4.87, 21.99], [2.24, -2.63, 22.32], [3.01, -9.71, 33.38], [0.5, -10.03, 32.31], [-1.55, -8.41, 32.27], [1.49, -7.33, 31.31], [0.35, -12.05, 30.42], [2.41, -10.23, 30.28], [-0.52, -9.21, 29.3], [0.47, -6.39, 28.35], [2.42, -8.29, 28.34], [1.4, -11.09, 27.27], [0.48, -8.29, 26.33], [-1.52, -10.15, 26.43], [3.63, -9.46, 25.14], [0.32, -10.23, 24.34], [-1.58, -8.31, 24.53], [1.46, -7.39, 23.26], [0.44, -12.11, 22.08], [2.26, -10.13, 22.39], [-0.93, -13.46, 33.38], [4.45, -6.29, 32.31], [2.39, -4.66, 32.27], [-2.45, -11.08, 31.31], [4.3, -8.3, 30.42], [6.36, -6.49, 30.28], [3.43, -5.46, 29.3], [-3.47, -10.14, 28.35], [-1.52, -12.04, 28.34], [5.35, -7.34, 27.27], [4.36, -4.56, 26.33], [2.39, -6.43, 26.3], [-0.77, -12.77, 25.12], [4.35, -6.5, 24.34], [2.45, -4.57, 24.22], [-2.71, -11.23, 22.32], [4.66, -8.6, 22.42], [6.38, -6.45, 22.45]], "relaxed_positions_A": [[-3.15, -3.71, 7.06], [4.74, -9.05, 6.94], [-3.15, -6.76, 8.25], [-1.57, -4.91, 8.52], [-1.58, -1.69, 8.92], [-3.15, -3.44, 9.73], [4.73, -8.13, 10.51], [-1.58, -5.99, 10.75], [-3.16, -3.49, 11.87], [-1.58, -1.59, 12.2], [-3.16, -5.87, 12.67], [4.73, -7.62, 13.44], [-1.58, -4.8, 14.27], [-1.58, -2.66, 14.47], [4.73, -7.65, 15.6], [-3.16, -5.75, 15.91], [4.73, -10.03, 16.38], [-1.6, -4.28, 17.19], [6.31, -8.96, 17.97], [-3.18, -6.8, 18.15], [-1.59, -4.32, 19.38], [4.71, -9.84, 19.58], [-1.58, -6.73, 19.99], [6.34, -8.45, 20.81], [0.01, -3.71, 7.06], [0.0, -1.56, 6.94], [0.0, -6.76, 8.25], [1.58, -4.91, 8.52], [1.58, -1.69, 8.92], [0.0, -3.44, 9.73], [-0.0, -0.64, 10.51], [1.58, -5.99, 10.75], [0.0, -3.49, 11.87], [1.58, -1.59, 12.2], [0.0, -5.87, 12.67], [0.0, -0.12, 13.44], [1.58, -4.8, 14.27], [1.58, -2.66, 14.47], [-0.01, -0.16, 15.6], [0.0, -5.75, 15.92], [-0.01, -2.56, 16.39], [1.57, -4.29, 17.22], [-6.35, -8.94, 17.93], [0.0, -6.8, 18.18], [1.57, -4.34, 19.44], [0.01, -2.43, 19.56], [1.52, -6.72, 20.12], [-6.25, -8.53, 20.78], [1.58, -11.21, 7.06], [1.58, -9.05, 6.94], [-6.31, -6.76, 8.25], [-4.73, -4.91, 8.52], [3.16, -9.18, 8.92], [1.58, -10.93, 9.73], [1.58, -8.13, 10.51], [-4.74, -5.99, 10.75], [1.58, -10.99, 11.87], [3.16, -9.09, 12.2], [1.58, -13.36, 12.67], [1.58, -7.62, 13.44], [-4.73, -4.8, 14.27], [3.16, -10.15, 14.47], [1.58, -7.66, 15.59], [1.57, -13.24, 15.93], [1.58, -10.05, 16.39], [3.17, -11.78, 17.2], [3.14, -8.95, 17.96], [-6.33, -6.8, 18.2], [3.1, -11.83, 19.38], [1.56, -9.91, 19.56], [-4.76, -6.77, 20.01], [3.04, -8.44, 20.84], [3.16, -3.71, 7.06], [-4.73, -9.05, 6.94], [3.16, -6.76, 8.25], [4.74, -4.91, 8.52], [-3.15, -9.18, 8.92], [3.16, -3.44, 9.73], [-4.73, -8.13, 10.51], [4.73, -5.99, 10.75], [3.16, -3.49, 11.87], [-3.16, -9.09, 12.2], [3.16, -5.87, 12.67], [-4.73, -7.62, 13.44], [4.73, -4.8, 14.27], [-3.16, -10.15, 14.47], [-4.75, -7.66, 15.59], [3.15, -5.75, 15.94], [-4.74, -10.05, 16.37], [-3.16, -11.77, 17.2], [-3.15, -8.94, 17.89], [3.15, -6.81, 18.24], [-3.18, -11.87, 19.39], [-4.76, -9.93, 19.46], [4.73, -6.74, 20.1], [-3.17, -8.46, 20.56], [-1.57, -11.21, 7.06], [-1.57, -9.05, 6.94], [6.31, -6.76, 8.25], [0.0, -12.41, 8.52], [0.0, -9.18, 8.92], [-1.57, -10.93, 9.73], [-1.58, -8.13, 10.51], [-0.0, -13.49, 10.75], [-1.58, -10.99, 11.87], [0.0, -9.09, 12.2], [-1.58, -13.36, 12.67], [-1.58, -7.62, 13.44], [0.0, -12.3, 14.27], [0.0, -10.15, 14.47], [-1.58, -7.66, 15.59], [-1.57, -13.24, 15.95], [-1.57, -10.05, 16.38], [0.0, -11.78, 17.26], [0.02, -8.93, 17.94], [6.32, -6.81, 18.26], [0.01, -11.83, 19.53], [-1.56, -9.9, 19.5], [0.03, -14.24, 20.19], [-0.07, -8.43, 20.89], [-0.87, -6.07, 33.37], [-3.38, -6.39, 32.31], [2.45, -12.26, 32.27], [-2.39, -3.69, 31.31], [-3.53, -8.41, 30.42], [-1.47, -6.59, 30.28], [-4.4, -5.57, 29.3], [4.48, -10.25, 28.35], [-1.46, -4.65, 28.34], [-2.42, -7.44, 27.29], [-3.46, -4.62, 26.45], [-5.43, -6.49, 26.4], [-0.62, -5.29, 25.07], [-3.41, -6.46, 24.57], [2.47, -12.08, 24.41], [-3.28, -4.57, 22.01], [-3.51, -8.31, 22.73], [-1.33, -6.61, 22.64], [-4.81, -9.82, 33.37], [0.57, -2.65, 32.31], [6.4, -8.52, 32.27], [-6.33, -7.44, 31.31], [0.41, -4.66, 30.42], [2.48, -2.85, 30.28], [-0.45, -1.82, 29.3], [0.53, -13.99, 28.35], [-5.4, -8.39, 28.34], [1.46, -3.76, 27.3], [0.54, -0.87, 26.4], [-1.43, -2.72, 26.45], [-4.37, -9.51, 25.32], [0.53, -2.76, 24.42], [6.48, -8.35, 24.53], [-6.38, -7.35, 23.4], [0.79, -4.91, 22.04], [2.28, -2.69, 22.34], [3.08, -9.82, 33.37], [0.57, -10.14, 32.31], [-1.49, -8.52, 32.27], [1.56, -7.44, 31.31], [0.41, -12.15, 30.42], [2.48, -10.34, 30.28], [-0.45, -9.31, 29.3], [0.53, -6.5, 28.35], [2.49, -8.39, 28.34], [1.47, -11.18, 27.28], [0.54, -8.4, 26.34], [-1.44, -10.26, 26.44], [3.66, -9.5, 25.17], [0.38, -10.33, 24.32], [-1.52, -8.43, 24.56], [1.54, -7.47, 23.33], [0.63, -12.26, 22.19], [2.35, -10.2, 22.4], [-0.87, -13.57, 33.37], [4.51, -6.39, 32.31], [2.45, -4.77, 32.27], [-2.39, -11.19, 31.31], [4.36, -8.41, 30.42], [6.42, -6.59, 30.28], [3.49, -5.57, 29.3], [-3.41, -10.25, 28.35], [-1.46, -12.14, 28.34], [5.41, -7.43, 27.28], [4.44, -4.68, 26.36], [2.43, -6.5, 26.33], [-0.63, -12.89, 25.17], [4.42, -6.57, 24.38], [2.54, -4.62, 24.26], [-2.74, -11.43, 22.33], [4.71, -8.68, 22.46], [6.46, -6.54, 22.51]], "largest_force_eV_per_A": 0.057}, "notes_on_the_results": {"warnings": ["The joined cell has rearranged, moving an atom of La in LaPt₂ by 1.8 Å, and another search could end elsewhere."]}, "run_times": ["structure search with the learned potential PET-MAD and D3 (192 atoms): 460 s on 16 vCPUs (AMD EPYC).", "r²SCAN+rVV10 relaxation of a slab in our DFT code, 7 runs (72 to 192 atoms): 118 to 1,058 s each on 16 vCPUs (AMD EPYC).", "r²SCAN+rVV10 single point of a slab in our DFT code, 3 runs (192 atoms): 256 to 476 s each on 60 vCPUs (AMD EPYC, Intel Xeon).", "r²SCAN+rVV10 single point of a slab in our DFT code, 4 runs (72 to 120 atoms): 77 to 193 s each on 16 vCPUs (AMD EPYC)."]}